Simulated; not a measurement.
{"material": "amorphous SiO₂/largely crystalline HfO₂ with an oxide layer of 50% Po and 50% Ti", "family": "dipole layers between amorphous silica and largely crystalline hafnia", "design": {"dopant": "Po", "codopant": "Ti", "share": 50}, "added_cations_1e14_per_cm2": {"Po": 3.63, "Ti": 3.63}, "method": "Learned potentials made this structure. NEP89 quenched the two films, and PET-MAD relaxed them, and then, with every mass set to 25 u, melted the middle of the stack at 5000 K, held it at 3200 K for 4.5 ps, cooled it to 1400 K in 9 ps and then to 100 K, and relaxed it. r²SCAN at 500 eV (PAW, Γ point, dipole correction) then relaxed it for up to 12 steps, towards 0.12 eV/Å. Atoms tagged 0 stayed where the potentials put them, and those tagged 2 moved as one body. The undoped stacks' and crystalline oxides' values were calculated beforehand in the DFT code, with the same PAW files. A threshold shift is the vacuum step of a blank, which is the same stack with a layer of HfO₂, less this stack's.", "check_against_measurements": "This method missed its check: for six elements, differences between mean shifts were 0.32 V off, where 0.25 was allowed and predicting no change gives 0.44. That supports a large change's direction, and not its size. The other quantities are unchecked. No measured shift was compared for Po. Measured with Ti alone, in other stacks: about +0.25 V for 1 nm of its oxide (Maeng et al., Applied Physics Letters 96, 082905, 2010).", "limits": "There is no silicon channel, gate metal or fixed charge, and the layer was put at the interface by hand. The potentials have no explicit long-range electrostatics. PET-MAD's energies favour large dipoles more than r²SCAN's do, so it probably exaggerates differences between layers. The slab's free faces can set its gap. The melt's height is fixed by an assumed volume for each oxide, which the added thickness mostly repeats.", "note": "This is one small glass. Its step scatters from glass to glass by 0.6 to 1.2 V, depending on the layer, so only the mean of many is a prediction. A state's shares are as the DFT code divides it among the atoms, and another division would give other shares.", "zero_of_the_shifts": "The blank only adds HfO₂ to HfO₂, which should shift nothing, yet its vacuum step lies 0.26 ± 0.05 V from that of the stack with no layer, for an unknown cause. So the zero of these shifts is unsure by about that much, and those from the blank were mostly more negative than the measured ones.", "threshold_shift_of_all_cells_V": {"mean": -0.823, "standard_error": 0.069, "cells": 125, "mean_from_the_stack_with_no_layer": -0.55}, "r2SCAN": {"vacuum_step_hafnia_less_silica_eV": -0.006, "slab_gap_eV": 2.513, "highest_filled_state_shares": {"Si": 0.0, "O": 0.96, "Hf": 0.04, "Ti": 0.0, "Po": 0.0}, "lowest_empty_state_shares": {"Si": 0.01, "O": 0.33, "Hf": 0.02, "Ti": 0.46, "Po": 0.19}, "threshold_shift_V": -1.39, "largest_force_left_eV_per_angstrom": 0.118, "dopants": {"Po": {"effective_coordination_number": 4.11, "oxygen_bond_angstrom": 2.121, "share_of_its_oxygens_on_Si": 0.25, "share_of_its_oxygens_on_Hf": 0.56}, "Ti": {"effective_coordination_number": 4.03, "oxygen_bond_angstrom": 1.86, "share_of_its_oxygens_on_Si": 0.44, "share_of_its_oxygens_on_Hf": 0.38}}, "Si_O_Si_bridges": 40, "oxygens_on_one_Si": 16, "O_O_bonds": 0}, "structure_from_the_learned_potentials": {"cell_angstrom": [10.5, 10.5, 29.0], "elements": "Si O O Si O O O O O O O O O O Si O O O O Si O Si O Si O O O Si O O Si O Si Si O O O O O Si O O Si Si Si Si Si O O O O O O Si Si O O O Si Si Si Si O O O O O O Si Si O O O O Hf O O Hf Hf O O Hf O O O O O Hf Hf O O Hf Hf O O Hf O O O O O Hf O O O Hf Hf Hf O O Hf O O O Hf O O O O O O O O Hf O Hf Hf Hf Hf O O O O O O O O Hf Hf Hf Hf O O O O O O O O Ti O Po Ti Po Po O O O Po O O O O O O Ti O Ti", "tags": "100111110011010010000000101011011001100100010100000110010011110011111001221221222221111112221121211121212221121212221122112211212111221212221111111111111111111111111111", "positions_angstrom": [[5.82, 5.796, 9.743], [6.033, 1.217, 6.214], [3.886, 8.082, 8.53], [4.406, 4.823, 12.131], [4.362, 8.561, 14.257], [9.805, 7.701, 10.831], [10.173, 10.26, 9.951], [6.733, 4.533, 10.154], [4.447, 2.524, 7.94], [1.002, 2.716, 5.177], [2.931, 1.754, 10.062], [7.912, 2.735, 11.692], [8.086, 0.843, 7.899], [1.5, 8.113, 9.663], [3.244, 1.565, 8.47], [6.092, 9.52, 7.746], [5.546, 4.987, 13.266], [9.304, 9.105, 7.948], [6.905, 5.936, 5.942], [1.547, 9.244, 5.78], [5.449, 5.414, 8.192], [9.769, 4.477, 8.409], [0.288, 3.91, 7.309], [2.596, 6.413, 5.904], [7.613, 0.198, 16.515], [10.462, 9.365, 5.501], [7.743, 9.681, 10.108], [6.982, 0.121, 6.916], [7.168, 4.885, 18.446], [4.565, 5.694, 10.755], [2.14, 1.703, 5.792], [8.059, 4.535, 14.155], [5.986, 0.104, 16.549], [4.805, 9.402, 8.717], [7.857, 9.764, 5.848], [8.997, 3.428, 9.376], [3.098, 5.446, 12.826], [8.753, 5.523, 7.719], [1.642, 5.239, 5.306], [3.343, 1.911, 11.661], [5.622, 3.816, 6.041], [9.032, 7.354, 5.885], [8.516, 5.862, 6.155], [10.145, 2.081, 16.978], [4.952, 2.414, 6.39], [0.425, 8.893, 10.599], [9.152, 8.893, 6.313], [4.192, 6.049, 5.884], [2.104, 0.169, 5.24], [2.278, 7.878, 5.198], [9.487, 4.816, 5.294], [4.108, 0.642, 12.376], [1.19, 9.312, 11.96], [5.515, 5.344, 6.557], [2.284, 7.912, 8.281], [5.191, 9.501, 10.252], [2.138, 6.531, 7.458], [2.01, 1.713, 7.428], [8.799, 10.201, 8.995], [10.157, 6.1, 10.866], [1.656, 5.895, 13.293], [8.12, 3.955, 10.679], [3.814, 0.082, 8.308], [1.738, 9.137, 7.384], [0.104, 5.441, 9.454], [4.998, 4.186, 17.309], [6.549, 7.251, 10.113], [7.976, 1.142, 13.938], [6.544, 8.78, 10.765], [0.465, 4.179, 5.719], [3.65, 2.209, 5.442], [6.45, 6.253, 15.556], [7.277, 10.123, 23.757], [2.029, 3.112, 23.774], [5.342, 8.386, 19.344], [2.029, 10.116, 23.762], [4.473, 6.609, 23.823], [1.868, 7.383, 18.808], [5.902, 3.112, 22.283], [9.717, 3.116, 23.82], [7.277, 3.119, 23.75], [0.656, 10.117, 22.29], [9.718, 6.619, 23.814], [8.848, 5.261, 11.356], [7.678, 8.007, 18.857], [9.763, 10.139, 20.372], [5.71, 10.152, 20.128], [6.773, 3.037, 17.755], [4.767, 4.974, 19.166], [2.029, 6.619, 23.773], [4.473, 3.107, 23.818], [0.659, 3.118, 22.299], [1.41, 4.186, 18.754], [1.939, 10.197, 14.847], [10.042, 4.866, 22.005], [7.267, 6.559, 17.486], [2.065, 8.364, 21.811], [5.432, 1.326, 17.568], [3.407, 8.506, 19.284], [9.556, 6.669, 14.17], [7.314, 8.366, 21.806], [1.209, 10.056, 16.916], [10.04, 8.368, 21.999], [7.834, 2.026, 19.041], [2.068, 4.869, 21.818], [8.572, 8.367, 23.388], [3.321, 1.359, 23.396], [4.963, 4.515, 15.265], [2.87, 5.646, 19.282], [7.315, 4.874, 21.801], [9.395, 1.556, 19.97], [4.472, 10.109, 23.821], [10.363, 8.805, 15.658], [9.718, 10.117, 23.813], [8.568, 1.367, 23.384], [7.312, 1.367, 21.799], [1.141, 4.865, 14.485], [5.597, 6.559, 20.205], [10.041, 1.37, 22.0], [4.785, 1.36, 21.999], [3.665, 5.952, 15.599], [10.393, 0.927, 15.862], [4.791, 4.863, 22.008], [3.321, 8.359, 23.396], [9.072, 6.485, 16.81], [4.14, 7.731, 16.112], [8.569, 4.866, 23.388], [9.436, 8.311, 19.809], [5.903, 10.113, 22.288], [0.235, 3.146, 20.06], [5.482, 0.31, 15.008], [1.062, 5.868, 17.538], [2.065, 1.372, 21.811], [4.789, 8.36, 22.005], [5.404, 9.218, 17.173], [7.278, 6.618, 23.767], [1.549, 7.326, 14.089], [0.659, 6.617, 22.296], [5.908, 6.613, 22.293], [3.324, 4.86, 23.401], [0.237, 6.739, 15.857], [0.318, 8.768, 18.367], [9.78, 9.978, 13.521], [9.991, 2.73, 13.727], [6.445, 9.014, 12.362], [2.668, 0.53, 17.781], [0.809, 5.878, 11.942], [7.683, 8.584, 14.863], [3.072, 3.168, 18.92], [0.959, 9.159, 13.83], [4.232, 3.262, 11.732], [4.041, 1.339, 19.235], [8.727, 9.929, 15.17], [1.689, 2.766, 14.495], [7.595, 6.581, 13.811], [8.764, 2.894, 16.639], [0.331, 6.843, 20.111], [1.918, 2.197, 12.482], [9.355, 1.332, 12.41], [5.488, 3.095, 19.748], [2.283, 8.171, 16.796], [5.137, 6.84, 17.776], [3.651, 3.179, 14.646], [10.338, 1.094, 18.254], [0.814, 3.204, 17.056], [5.103, 9.95, 13.445], [6.479, 3.03, 15.63], [8.105, 2.942, 14.801]]}, "structure_after_r2SCAN": {"cell_angstrom": [10.5, 10.5, 29.0], "elements": "Si O O Si O O O O O O O O O O Si O O O O Si O Si O Si O O O Si O O Si O Si Si O O O O O Si O O Si Si Si Si Si O O O O O O Si Si O O O Si Si Si Si O O O O O O Si Si O O O O Hf O O Hf Hf O O Hf O O O O O Hf Hf O O Hf Hf O O Hf O O O O O Hf O O O Hf Hf Hf O O Hf O O O Hf O O O O O O O O Hf O Hf Hf Hf Hf O O O O O O O O Hf Hf Hf Hf O O O O O O O O Ti O Po Ti Po Po O O O Po O O O O O O Ti O Ti", "tags": "100111110011010010000000101011011001100100010100000110010011110011111001221221222221111112221121211121212221121212221122112211212111221212221111111111111111111111111111", "positions_angstrom": [[5.845, 5.793, 9.724], [6.033, 1.217, 6.214], [3.886, 8.082, 8.53], [4.428, 4.78, 12.047], [4.348, 8.542, 14.127], [9.808, 7.708, 10.827], [10.174, 10.27, 9.926], [6.75, 4.528, 10.14], [4.447, 2.524, 7.94], [1.002, 2.716, 5.177], [2.877, 1.749, 10.035], [7.952, 2.706, 11.65], [8.086, 0.843, 7.899], [1.485, 8.092, 9.647], [3.244, 1.565, 8.47], [6.092, 9.52, 7.746], [5.588, 4.95, 13.151], [9.304, 9.105, 7.948], [6.905, 5.936, 5.942], [1.547, 9.244, 5.78], [5.449, 5.414, 8.192], [9.769, 4.477, 8.409], [0.288, 3.91, 7.309], [2.596, 6.413, 5.904], [7.599, 0.211, 16.349], [10.462, 9.365, 5.501], [7.747, 9.691, 10.089], [6.982, 0.121, 6.916], [7.2, 4.829, 18.289], [4.574, 5.703, 10.708], [2.14, 1.703, 5.792], [8.147, 4.544, 14.027], [5.97, 0.118, 16.384], [4.805, 9.402, 8.717], [7.857, 9.764, 5.848], [9.013, 3.416, 9.363], [3.108, 5.345, 12.766], [8.753, 5.523, 7.719], [1.642, 5.239, 5.306], [3.329, 1.903, 11.618], [5.622, 3.816, 6.041], [9.032, 7.354, 5.885], [8.516, 5.862, 6.155], [10.15, 2.077, 16.816], [4.952, 2.414, 6.39], [0.424, 8.901, 10.566], [9.152, 8.893, 6.313], [4.192, 6.049, 5.884], [2.104, 0.169, 5.24], [2.278, 7.878, 5.198], [9.487, 4.816, 5.294], [4.091, 0.617, 12.274], [1.232, 9.361, 11.878], [5.515, 5.344, 6.557], [2.284, 7.912, 8.281], [5.207, 9.475, 10.247], [2.138, 6.531, 7.458], [2.01, 1.713, 7.428], [8.8, 10.208, 8.98], [10.174, 6.106, 10.842], [1.694, 5.881, 13.228], [8.135, 3.944, 10.662], [3.814, 0.082, 8.308], [1.738, 9.137, 7.384], [0.106, 5.456, 9.425], [4.987, 4.178, 17.166], [6.594, 7.239, 10.063], [8.028, 1.138, 13.813], [6.571, 8.757, 10.73], [0.465, 4.179, 5.719], [3.65, 2.209, 5.442], [6.512, 6.204, 15.397], [7.196, 10.099, 23.519], [1.948, 3.088, 23.536], [5.35, 8.356, 19.137], [1.948, 10.093, 23.524], [4.392, 6.585, 23.585], [1.845, 7.371, 18.671], [5.82, 3.088, 22.045], [9.636, 3.092, 23.582], [7.196, 3.096, 23.512], [0.575, 10.094, 22.052], [9.637, 6.596, 23.576], [8.869, 5.255, 11.329], [7.619, 7.997, 18.652], [9.729, 10.101, 20.137], [5.591, 10.185, 19.873], [6.76, 3.004, 17.6], [4.728, 4.918, 19.034], [1.948, 6.596, 23.535], [4.392, 3.083, 23.58], [0.578, 3.095, 22.061], [1.413, 4.184, 18.64], [1.951, 10.194, 14.73], [9.961, 4.843, 21.767], [7.265, 6.495, 17.326], [1.984, 8.341, 21.572], [5.391, 1.328, 17.38], [3.417, 8.49, 19.027], [9.618, 6.71, 14.025], [7.232, 8.343, 21.567], [1.171, 10.065, 16.801], [9.959, 8.344, 21.761], [7.785, 1.895, 18.805], [1.987, 4.846, 21.579], [8.49, 8.344, 23.149], [3.24, 1.336, 23.158], [4.963, 4.526, 15.141], [2.865, 5.663, 19.125], [7.234, 4.851, 21.563], [9.346, 1.505, 19.758], [4.391, 10.086, 23.583], [10.353, 8.827, 15.507], [9.637, 10.094, 23.575], [8.487, 1.343, 23.146], [7.231, 1.344, 21.561], [1.146, 4.876, 14.418], [5.567, 6.529, 19.984], [9.96, 1.347, 21.762], [4.704, 1.337, 21.761], [3.674, 5.973, 15.44], [10.421, 0.959, 15.67], [4.71, 4.84, 21.77], [3.24, 8.335, 23.158], [9.08, 6.515, 16.643], [4.083, 7.754, 15.998], [8.488, 4.843, 23.15], [9.38, 8.271, 19.607], [5.822, 10.089, 22.05], [0.172, 3.104, 19.837], [5.491, 0.321, 14.834], [1.07, 5.838, 17.398], [1.984, 1.348, 21.573], [4.708, 8.337, 21.767], [5.375, 9.234, 16.983], [7.197, 6.595, 23.528], [1.615, 7.335, 13.973], [0.578, 6.594, 22.058], [5.826, 6.59, 22.055], [3.243, 4.837, 23.163], [0.278, 6.751, 15.753], [0.285, 8.737, 18.197], [9.777, 9.971, 13.37], [10.045, 2.75, 13.642], [6.484, 8.946, 12.324], [2.654, 0.493, 17.643], [0.861, 5.869, 11.867], [7.695, 8.566, 14.726], [3.063, 3.166, 18.806], [0.969, 9.152, 13.732], [4.262, 3.226, 11.631], [4.052, 1.293, 19.098], [8.724, 9.924, 15.016], [1.707, 2.782, 14.45], [7.671, 6.57, 13.712], [8.777, 2.9, 16.492], [0.263, 6.79, 19.902], [1.93, 2.206, 12.448], [9.443, 1.362, 12.347], [5.489, 3.046, 19.591], [2.198, 8.126, 16.635], [5.164, 6.843, 17.567], [3.668, 3.148, 14.576], [10.322, 1.035, 18.051], [0.839, 3.176, 16.918], [5.091, 9.917, 13.323], [6.493, 3.038, 15.471], [8.111, 2.946, 14.663]]}, "run_times": ["melt and quench of 2 cells with the learned potential PET-MAD, 64 runs (168 atoms): 2,137 to 4,847 s each on 4 vCPUs (AMD EPYC, Intel Xeon).", "r²SCAN relaxation, 127 runs (168 atoms): 443 to 2,405 s each on 16 vCPUs (AMD EPYC, Intel Xeon).", "HSE06 single point, 4 runs (168 atoms): 873 to 1,854 s each on 16 vCPUs (AMD EPYC, Intel Xeon)."]}